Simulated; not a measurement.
{"formula": "ScVNi2Sn2", "space_group": "Pmn2_1", "property": "effective masses", "method": {"name": "r²SCAN without spin–orbit coupling or phonons, as the bare bands' conductivity masses, averaged over each edge's carriers at 300 K", "program": "The DFT code and BoltzTraP2 26.3.1", "known_error": "We have no test on the edges of a gap that may lie between d levels, whose masses depend strongly on the functional."}, "notes": ["A carrier's mass is the harmonic mean over directions.", "The distance to the next band is the least at one k-point, among the states within 0.1 eV of the edge.", "Coordinates of k are in the reciprocal axes of the conventional cell.", "The remaining notes are on the crystal's structure and ground state.", "In an intermetallic compound, boride, carbide or silicide of a transition metal, the gap in r²SCAN can be too wide as well as too narrow."], "structure": {"cell": {"a": 4.204, "b": 8.392, "c": 5.965}, "sites": [["Sc", "2a", 0, 0.1224, 0], ["V", "2a", 0, 0.6257, 0.0203], ["Ni", "2a", 0, 0.3881, 0.2725], ["Ni", "2a", 0, 0.8558, 0.2431], ["Sn", "2a", 0, 0.1304, 0.4968], ["Sn", "2a", 0, 0.6214, 0.5264]], "relaxed_in": "r²SCAN", "starting_structure": "a calculated one from the Open Quantum Materials Database"}, "values": {"electron_mass_mₑ": 1.4, "electron_masses_by_direction_mₑ": {"along c": 0.91, "along a": 1.4, "along b": 2.8}, "electron_density_of_states_mass_mₑ": 2.3, "effective_density_of_conduction_states_at_300_K_per_cm3": 8.7e+19, "conduction_bottom_at": "zone-boundary point k = (0.5, 0, 0)", "distance_to_the_next_conduction_band_eV": 0.0, "hole_mass_mₑ": 1.6, "hole_masses_by_direction_mₑ": {"along a": 0.84, "along c": 1.7, "along b": 6.6}, "hole_density_of_states_mass_mₑ": 2.4, "effective_density_of_valence_states_at_300_K_per_cm3": 9.1e+19, "valence_top_at": "zone-boundary point k = (0, 0.5, 0)", "distance_to_the_next_valence_band_eV": 0.0}, "ground_state": {"method": "r²SCAN", "program": "dft", "energy_above_hull_meV_per_atom": 0, "magnetic_order": "none"}, "notes_on_the_results": {"notes": ["Two bands meet at the conduction bottom, to within 5 meV."]}, "run_times": {"this_property": ["r²SCAN single point with band energies, 2 runs (12 atoms, 108 k-points): 23 s (bands at 7 k-points) and 33 s (bands at 60 k-points) on 4 vCPUs (AMD EPYC).", "r²SCAN single point with band energies, 4 runs (12 atoms, 108 k-points): from 28 s (bands at 252 k-points) to 35 s (bands at 270 k-points) on 16 vCPUs (AMD EPYC), summing to 2.1 min.", "BoltzTraP2, band interpolation and Boltzmann transport (12 atoms, 8 bands, 553 irreducible k-points): 22 s on 4 vCPUs (AMD EPYC).", "Together these used 38 vCPU-minutes."]}}